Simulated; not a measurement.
{"formula": "RuRh5Ga6", "space_group": "Immm", "property": "Bader charges", "method": {"name": "r²SCAN, with Bader's analysis of the density", "program": "our DFT code", "known_error": "In our tests on over 100 crystals, our DFT code's and VASP's mean charges of an element differed by 0.01 e in the median, and by about 0.3 e at most, in perchlorates, where our DFT code's match a calculation with all the electrons."}, "notes": ["A Bader charge is not an oxidation state: in a salt it's usually smaller, and in an alloy it also counts how the atoms share the space.", "Our own script averages the atoms' charges, and gives any maximum of the density on a bond between two like atoms of a non-metal or metalloid to those atoms.", "Electrons between the atoms, as in an electride, count as an atom's unless the density has a maximum there."], "structure": {"cell": {"a": 4.238, "b": 6.008, "c": 12.717}, "sites": [["Ru", "2a", 0, 0, 0], ["Rh", "2d", 0.5, 0, 0.5], ["Rh", "4i", 0, 0, 0.3334], ["Rh", "4j", 0.5, 0, 0.1697], ["Ga", "4h", 0, 0.2533, 0.5], ["Ga", "8l", 0, 0.2483, 0.1654]], "relaxed_in": "r²SCAN", "starting_structure": "a calculated one from the Alexandria database"}, "values": {"mean_charges_e": {"Ru": -0.61, "Rh": -0.67, "Ga": 0.66}, "mean_basin_volumes_Å3": {"Ru": 16.3, "Rh": 16.2, "Ga": 10.7}}, "ground_state": {"method": "r²SCAN", "program": "our DFT code", "energy_above_hull_meV_per_atom": 0, "magnetic_order": "none"}, "run_times": {"this_property": ["Our DFT code, r²SCAN single point with Bader charges (12 atoms, 540 k-points): 42 s on 4 vCPUs (AMD EPYC)."]}}